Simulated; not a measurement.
{"formula": "SrMnF4", "space_group": "I4_1/a", "property": "infrared spectrum", "method": {"name": "r²SCAN+U (U = 1.7 eV on Mn), from the harmonic vibrations at Γ and the Born charges, with those charges from Berry phases, and with the electronic permittivity in HSE06", "program": "dft", "known_error": "In our tests of r²SCAN on 200 measured infrared and Raman lines of 41 crystals, half of the frequencies were within 1.6% and nine in ten within 7%, soft ones worst, but no intensity was compared with a measurement; none of those tests was on a magnet."}, "notes": ["In our tests HSE06's electronic permittivity was 5% below the measured one in MnO, and 7 to 25% below PBEsol+U's in four oxides.", "By symmetry, the optical modes are 3Ag + 5Bg + 5Eg, seen in Raman spectra alone; 4Au + 4Eu, seen in infrared spectra alone; and 3Bu, seen in neither.", "Only a few kinds of bond are examined in naming a mode's motion, so it may also stretch others.", "The lines are at their harmonic, transverse frequencies. Stability away from Γ wasn't calculated. Intensities are areas, averaged over directions and for a mole of the formula as it's written. A relative one has the largest as 100, and is null where symmetry forbids the line. Brackets give the direction of the field that is absorbed. Only the main shares of the kinetic energy are given.", "The remaining notes are on the crystal's structure and ground state.", "In our tests on five chlorides and bromides, the gap in r²SCAN with a U was up to 1.5 eV too narrow. We have tested no fluoride, whose gap may be several eV too narrow.", "r²SCAN+U can choose the wrong magnetic order, or give one to a crystal that really has none."], "caution": "Some of these results are doubtful; see the notes after them.", "structure": {"origin_choice": 2, "cell": {"a": 5.546, "c": 11.447}, "sites": [["Sr", "4a", 0, 0.25, 0.125], ["Mn", "4b", 0, 0.25, 0.625], ["F", "16f", 0.1912, 0.004, 0.7203]], "relaxed_in": "r²SCAN+U (U = 1.7 eV on Mn)", "starting_structure": "a calculated one from the Alexandria database"}, "values": {"infrared_active_lines": 8, "strongest_line_cm-1": 370, "its_intensity_km_per_mol": 476, "total_intensity_km_per_mol": 1338, "highest_polar_longitudinal_frequency_cm-1": 476, "lines": [{"frequency_cm-1": 43, "symmetry": "Bg", "relative_intensity": null, "raman_active": true, "kinetic_energy": "Mn 49%, F 43%"}, {"frequency_cm-1": 44, "symmetry": "Eu (⊥ c)", "relative_intensity": 34, "raman_active": false, "kinetic_energy": "F 82%, Mn 17%", "motion": "bends MnF₄ groups"}, {"frequency_cm-1": 64, "symmetry": "Au (∥ c)", "relative_intensity": 14, "raman_active": false, "kinetic_energy": "F 65%, Mn 34%", "motion": "bends MnF₄ groups"}, {"frequency_cm-1": 113, "symmetry": "Eg", "relative_intensity": null, "raman_active": true, "kinetic_energy": "Mn 42%, Sr 33%, F 26%"}, {"frequency_cm-1": 126, "symmetry": "Ag", "relative_intensity": null, "raman_active": true, "kinetic_energy": "F 100%", "motion": "turns MnF₄ groups"}, {"frequency_cm-1": 148, "symmetry": "Eg", "relative_intensity": null, "raman_active": true, "kinetic_energy": "Sr 49%, F 34%, Mn 16%"}, {"frequency_cm-1": 152, "symmetry": "Bu", "relative_intensity": null, "raman_active": false, "kinetic_energy": "F 100%", "motion": "turns MnF₄ groups"}, {"frequency_cm-1": 160, "symmetry": "Au (∥ c)", "relative_intensity": 10, "raman_active": false, "kinetic_energy": "Sr 49%, F 31%, Mn 20%"}, {"frequency_cm-1": 167, "symmetry": "Bg", "relative_intensity": null, "raman_active": true, "kinetic_energy": "Sr 62%, F 37%"}, {"frequency_cm-1": 187, "symmetry": "Eu (⊥ c)", "relative_intensity": 12, "raman_active": false, "kinetic_energy": "Sr 47%, Mn 30%, F 23%"}, {"frequency_cm-1": 202, "symmetry": "Ag", "relative_intensity": null, "raman_active": true, "kinetic_energy": "F 100%", "motion": "bends MnF₄ groups"}, {"frequency_cm-1": 223, "symmetry": "Eg", "relative_intensity": null, "raman_active": true, "kinetic_energy": "F 67%, Mn 21%"}, {"frequency_cm-1": 234, "symmetry": "Bg", "relative_intensity": null, "raman_active": true, "kinetic_energy": "F 51%, Sr 26%, Mn 23%"}, {"frequency_cm-1": 248, "symmetry": "Eu (⊥ c)", "relative_intensity": 44, "raman_active": false, "kinetic_energy": "F 88%", "motion": "turns MnF₄ groups"}, {"frequency_cm-1": 277, "symmetry": "Eg", "relative_intensity": null, "raman_active": true, "kinetic_energy": "F 92%"}, {"frequency_cm-1": 279, "symmetry": "Au (∥ c)", "relative_intensity": 50, "raman_active": false, "kinetic_energy": "F 82%", "motion": "bends MnF₄ groups"}, {"frequency_cm-1": 286, "symmetry": "Bg", "relative_intensity": null, "raman_active": true, "kinetic_energy": "F 90%", "motion": "bends MnF₄ groups"}, {"frequency_cm-1": 341, "symmetry": "Bu", "relative_intensity": null, "raman_active": false, "kinetic_energy": "F 100%", "motion": "bends MnF₄ groups"}, {"frequency_cm-1": 365, "symmetry": "Au (∥ c)", "relative_intensity": 17, "raman_active": false, "kinetic_energy": "F 88%", "motion": "stretches Mn–F antisymmetrically"}, {"frequency_cm-1": 370, "symmetry": "Eu (⊥ c)", "relative_intensity": 100, "raman_active": false, "kinetic_energy": "F 72%, Mn 28%", "motion": "stretches Mn–F antisymmetrically"}, {"frequency_cm-1": 385, "symmetry": "Bg", "relative_intensity": null, "raman_active": true, "kinetic_energy": "F 79%, Mn 21%", "motion": "stretches Mn–F antisymmetrically"}, {"frequency_cm-1": 397, "symmetry": "Eg", "relative_intensity": null, "raman_active": true, "kinetic_energy": "F 81%, Mn 19%", "motion": "stretches Mn–F antisymmetrically"}, {"frequency_cm-1": 419, "symmetry": "Bu", "relative_intensity": null, "raman_active": false, "kinetic_energy": "F 100%", "motion": "stretches Mn–F symmetrically"}, {"frequency_cm-1": 420, "symmetry": "Ag", "relative_intensity": null, "raman_active": true, "kinetic_energy": "F 100%", "motion": "stretches Mn–F symmetrically"}]}, "ground_state": {"method": "r²SCAN+U", "program": "dft", "energy_above_hull_meV_per_atom": 30, "magnetic_order": "antiferromagnetic"}, "notes_on_the_results": {"notes": ["The Born charges, as means over directions and each element's atoms, are 2.44 for Sr, 2.24 for Mn and −1.17 for F. A line's dipole needn't follow from the mean Born charges, since their principal values run from −1.46 to −0.92 for F.", "The polar mode at 44 cm⁻¹ is so soft that a small error in the forces would move it far."]}, "run_times": {"this_property": ["r²SCAN+U finite-difference Γ-point phonons with their ground state (12 atoms, 4×4×4 k-mesh, spin-polarised): 1.8 min on 16 vCPUs (AMD EPYC).", "r²SCAN+U single point with Berry-phase polarisation, 11 runs (12 atoms, 4×4×4 k-mesh, spin-polarised): 15 to 28 s each on 4 vCPUs (AMD EPYC), summing to 4.5 min.", "HSE06 single point (12 atoms, 16 k-points, spin-polarised): 16 s on 16 vCPUs (AMD EPYC).", "HSE06 DFPT permittivity and Born charges with their ground state (12 atoms, 16 k-points, further k-points of its own for the field's response, spin-polarised): 2.2 min on 16 vCPUs (AMD EPYC).", "Together these used 86 vCPU-minutes."]}}